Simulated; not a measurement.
{"formula": "HgCd2O3", "space_group": "R-3m", "property": "point defect", "of": {"defect": "La on Hg's site"}, "method": {"name": "r²SCAN supercell at one k-point, searched from several starting structures in PBEsol, corrected for its size, and set against HSE06's band edges", "program": "VASP 6.6.1, with our DFT code for the band edges and the permittivity, and pydefect 0.10.1 for the correction", "known_error": "Twenty donors' levels were 0.15 eV from measured ones on average, but the seven deeper than 0.1 eV were 0.4 off and the worst 1.4; formation energies were 0.5 eV off for Schottky and Frenkel pairs, nearly all in halides, and a like calculation of neutral oxygen vacancies was 0.8 eV off."}, "notes": ["Charges from +1 to −1 were calculated, in a supercell of 54 atoms whose images lie 10.3 Å apart. There, at one mean-value k-point, away from Γ, VASP relaxed eight defect structures with PBEsol, and then, with r²SCAN, the best at each charge that the defect held. A relaxation stops, often at its first step in the second functional, once it is predicted to gain under 4 meV more in the first or 8 meV in the second, and that gain is counted. One that runs out of steps may have up to 50 meV left. The size correction (after Kumagai and Oba) uses a static permittivity of 11.8 to 12.6 by axis.", "Only the nearest neighbours are listed, so longer bonds may be left out.", "The remaining notes are on the crystal's structure and ground state.", "The gap of an oxide of Zn, Cd, In or tetravalent Sn in r²SCAN is often half the real one."], "caution": "Some of these results are doubtful; see the notes after them.", "structure": {"cell": {"a": 3.42, "c": 26.827}, "sites": [["Hg", "3a", 0, 0, 0], ["Cd", "6c", 0, 0, 0.2161], ["O", "3b", 0, 0, 0.5], ["O", "6c", 0, 0, 0.0736]], "relaxed_in": "r²SCAN", "starting_structure": "a calculated one from the Alexandria database"}, "values": {"host_band_gap_eV": 1.31, "stable_charges": [1, 0], "further_charges_may_be_stable": true, "transition_levels": [{"charges": "+1/0", "above_valence_band_eV": 1.3, "below_conduction_band_eV": 0.02, "kind": "shallow donor"}], "formation_energy_with_fermi_level_at_valence_band_top_eV": {"+1": 2.25, "0": 3.54}, "formation_energy_with_fermi_level_in_mid_gap_eV": 2.9, "growth_for_these_energies": {"chemical_potentials_from_elements_at_0_K_eV": {"La": -8.08, "Hg": 0.0}, "in_equilibrium_with": ["the phases into which the crystal would decompose, in its place", "elemental Hg", "solid CdO from the Materials Project", "solid HgCdO₂ from the Materials Project", "solid La₂HgO₄ from the Materials Project"]}}, "ground_state": {"method": "r²SCAN", "program": "our DFT code", "energy_above_hull_meV_per_atom": 7, "magnetic_order": "none"}, "notes_on_the_results": {"notes": ["Aligned by the mean electrostatic potential, HSE06's valence-band top lies 0.66 eV below r²SCAN's, and its conduction-band bottom 0.26 eV above r²SCAN's, whose gap is 0.39 eV with the supercell's settings. These values leave out spin–orbit coupling, which widens the ground state's gap by 0.03 eV. Unless it is said below, a deep level stays put while those edges move, so its depth changes by that edge's shift.", "The level (+1/0) is shallow: no deeper state of its electron was found by a search that began in PBEsol, and a hydrogen-like model with a calculated band mass of 0.2 free-electron masses binds it by roughly 0.019 eV.", "At a charge of +1, it has 2 O at 2.09 Å, where Hg had 2 O at 1.98 Å, and lies 0.8 Å off the site.", "By these energies the crystal can't form from O₂ at 1000 K and 1 bar (−1.10 eV for O), so, of the growths that its competing phases allow, the one that needs the least of that gas is taken, whether or not it is the best. These energies put the crystal 7 meV per atom above its competing phases of other formulas, which is within the functional's error, so it is taken as level with them, which narrows the chemical potentials' range or fixes them.", "Where La has a partly filled d or f shell, its levels are less sure, since r²SCAN misplaces such a shell. At a charge of −1 the extra electrons spread widely from each of the search's usual starting structures that settled in PBEsol, whose conduction band lies too low. So two distorted starting structures were relaxed again at a k-point where that band lies 0.92 eV higher. None gave a settled structure with those electrons localised in the gap. A DX centre isn't ruled out."]}, "run_times": {"this_property": ["Our DFT code, r²SCAN single point (6 atoms, 98 k-points): 15 s on 4 vCPUs (Intel Xeon).", "Our DFT code, HSE06 single point with band energies, 2 runs (6 atoms, 169 k-points): 24 s (bands at 1 k-point) and 40 s (bands at 3 k-points) on 16 vCPUs (AMD EPYC).", "Our DFT code, r²SCAN single point with band energies (6 atoms, 432 k-points, bands at 4 k-points): 6 s on 4 vCPUs (AMD EPYC).", "Our DFT code, r²SCAN DFPT Γ-point phonons, permittivity and Born charges with their ground state (6 atoms, 512 k-points, 1,352-point k-mesh for the density and further k-points of its own for the field's response): 15 min on 4 vCPUs (Intel Xeon Platinum 8488C).", "pydefect, finite-size charge corrections, 6 runs: 2 s each on 4 vCPUs, summing to 12 s.", "Its runs, timed or not, include those on the perfect crystal, and any on an element, but not those behind its hull of competing phases."]}}